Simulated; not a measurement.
{"formula": "In3SiF7", "space_group": "Cm", "property": "infrared spectrum", "method": {"name": "r²SCAN+rVV10, from the harmonic vibrations at Γ and the Born charges, with the response to a field in r²SCAN", "program": "dft", "known_error": "In our tests of r²SCAN on 200 measured infrared and Raman lines of 41 crystals, half of the frequencies were within 1.6% and nine in ten within 7%, soft ones worst, but no intensity was compared with a measurement."}, "notes": ["By symmetry, the optical modes are 17A′ + 13A″, seen in both Raman and infrared spectra.", "Only a few kinds of bond are examined in naming a mode's motion, so it may also stretch others.", "The lines are at their harmonic, transverse frequencies, and a negative one is imaginary. Stability away from Γ wasn't calculated. Intensities are areas, averaged over directions and for a mole of the formula as it's written. A relative one has the largest as 100. Brackets give the direction of the field that is absorbed. Only the main shares of the kinetic energy are given.", "The remaining notes are on the crystal's structure and ground state.", "The gap of a halide in r²SCAN+rVV10 is typically 25 to 35% too narrow, by our tests."], "caution": "Some of these results are doubtful; see the notes after them.", "structure": {"cell": {"a": 7.763, "b": 7.684, "c": 6.874, "beta": 116.73}, "sites": [["In", "2a", 0, 0, 0], ["In", "4b", 0.0281, 0.2422, 0.5516], ["Si", "2a", 0.5291, 0, 0.1073], ["F", "2a", 0.0543, 0, 0.3566], ["F", "2a", 0.3946, 0, 0.2496], ["F", "2a", 0.6687, 0, 0.9796], ["F", "4b", 0.1719, 0.3427, 0.2835], ["F", "4b", 0.3864, 0.1563, 0.9444]], "relaxed_in": "r²SCAN+rVV10", "starting_structure": "a calculated one from the Alexandria database"}, "values": {"infrared_active_lines": 30, "strongest_line_cm-1": null, "as_calculated_for_the_unstable_structure": {"strongest_line_cm-1": 705, "its_intensity_km_per_mol": 997, "total_intensity_km_per_mol": 4817, "highest_polar_longitudinal_frequency_cm-1": 763, "lines": [{"frequency_cm-1": -56, "symmetry": "A″ (∥ b)", "relative_intensity": 0, "raman_active": true, "kinetic_energy": "F 90%", "motion": "turns SiF₆ groups"}, {"frequency_cm-1": 41, "symmetry": "A″ (∥ b)", "relative_intensity": 1, "raman_active": true, "kinetic_energy": "In 80%, F 19%"}, {"frequency_cm-1": 46, "symmetry": "A′ (⊥ b)", "relative_intensity": 1, "raman_active": true, "kinetic_energy": "In 82%"}, {"frequency_cm-1": 54, "symmetry": "A″ (∥ b)", "relative_intensity": 0, "raman_active": true, "kinetic_energy": "In 75%, F 24%"}, {"frequency_cm-1": 61, "symmetry": "A′ (⊥ b)", "relative_intensity": 11, "raman_active": true, "kinetic_energy": "In 59%, F 35%"}, {"frequency_cm-1": 67, "symmetry": "A″ (∥ b)", "relative_intensity": 12, "raman_active": true, "kinetic_energy": "In 54%, F 40%"}, {"frequency_cm-1": 71, "symmetry": "A″ (∥ b)", "relative_intensity": 8, "raman_active": true, "kinetic_energy": "In 58%, F 39%"}, {"frequency_cm-1": 75, "symmetry": "A″ (∥ b)", "relative_intensity": 0, "raman_active": true, "kinetic_energy": "F 50%, In 50%"}, {"frequency_cm-1": 83, "symmetry": "A′ (⊥ b)", "relative_intensity": 16, "raman_active": true, "kinetic_energy": "In 54%, F 40%"}, {"frequency_cm-1": 89, "symmetry": "A′ (⊥ b)", "relative_intensity": 8, "raman_active": true, "kinetic_energy": "F 74%, In 23%"}, {"frequency_cm-1": 92, "symmetry": "A′ (⊥ b)", "relative_intensity": 13, "raman_active": true, "kinetic_energy": "F 56%, In 42%"}, {"frequency_cm-1": 123, "symmetry": "A′ (⊥ b)", "relative_intensity": 4, "raman_active": true, "kinetic_energy": "In 80%, F 20%"}, {"frequency_cm-1": 150, "symmetry": "A′ (⊥ b)", "relative_intensity": 0, "raman_active": true, "kinetic_energy": "F 83%, In 16%"}, {"frequency_cm-1": 200, "symmetry": "A″ (∥ b)", "relative_intensity": 20, "raman_active": true, "kinetic_energy": "F 96%", "motion": "stretches In–F"}, {"frequency_cm-1": 227, "symmetry": "A′ (⊥ b)", "relative_intensity": 51, "raman_active": true, "kinetic_energy": "F 92%", "motion": "stretches In–F"}, {"frequency_cm-1": 245, "symmetry": "A″ (∥ b)", "relative_intensity": 0, "raman_active": true, "kinetic_energy": "F 100%", "motion": "bends SiF₆ groups"}, {"frequency_cm-1": 258, "symmetry": "A′ (⊥ b)", "relative_intensity": 1, "raman_active": true, "kinetic_energy": "F 100%", "motion": "bends SiF₆ groups"}, {"frequency_cm-1": 258, "symmetry": "A″ (∥ b)", "relative_intensity": 0, "raman_active": true, "kinetic_energy": "F 100%", "motion": "bends SiF₆ groups"}, {"frequency_cm-1": 378, "symmetry": "A″ (∥ b)", "relative_intensity": 0, "raman_active": true, "kinetic_energy": "F 100%", "motion": "bends SiF₆ groups"}, {"frequency_cm-1": 382, "symmetry": "A′ (⊥ b)", "relative_intensity": 4, "raman_active": true, "kinetic_energy": "F 100%", "motion": "bends SiF₆ groups"}, {"frequency_cm-1": 386, "symmetry": "A′ (⊥ b)", "relative_intensity": 1, "raman_active": true, "kinetic_energy": "F 100%", "motion": "bends SiF₆ groups"}, {"frequency_cm-1": 439, "symmetry": "A″ (∥ b)", "relative_intensity": 2, "raman_active": true, "kinetic_energy": "F 97%", "motion": "stretches Si–F antisymmetrically"}, {"frequency_cm-1": 447, "symmetry": "A′ (⊥ b)", "relative_intensity": 2, "raman_active": true, "kinetic_energy": "F 99%", "motion": "stretches Si–F antisymmetrically"}, {"frequency_cm-1": 460, "symmetry": "A′ (⊥ b)", "relative_intensity": 8, "raman_active": true, "kinetic_energy": "F 80%, Si 20%", "motion": "bends SiF₆ groups"}, {"frequency_cm-1": 463, "symmetry": "A′ (⊥ b)", "relative_intensity": 12, "raman_active": true, "kinetic_energy": "F 78%, Si 22%", "motion": "bends SiF₆ groups"}, {"frequency_cm-1": 465, "symmetry": "A″ (∥ b)", "relative_intensity": 10, "raman_active": true, "kinetic_energy": "F 78%, Si 21%", "motion": "bends SiF₆ groups"}, {"frequency_cm-1": 636, "symmetry": "A′ (⊥ b)", "relative_intensity": 24, "raman_active": true, "kinetic_energy": "F 87%", "motion": "stretches Si–F"}, {"frequency_cm-1": 701, "symmetry": "A′ (⊥ b)", "relative_intensity": 85, "raman_active": true, "kinetic_energy": "Si 59%, F 40%", "motion": "stretches Si–F antisymmetrically"}, {"frequency_cm-1": 705, "symmetry": "A″ (∥ b)", "relative_intensity": 100, "raman_active": true, "kinetic_energy": "Si 59%, F 41%", "motion": "stretches Si–F antisymmetrically"}, {"frequency_cm-1": 708, "symmetry": "A′ (⊥ b)", "relative_intensity": 87, "raman_active": true, "kinetic_energy": "Si 51%, F 49%", "motion": "stretches Si–F antisymmetrically"}]}}, "ground_state": {"method": "r²SCAN+rVV10", "program": "dft", "energy_above_hull_meV_per_atom": 32, "magnetic_order": "none"}, "notes_on_the_results": {"notes": ["The second strongest line, at 708 cm⁻¹, is 87% as strong as the strongest, so a small error could make them change places. No line or strength counts as a value, since the structure is unstable.", "The Born charges, as means over directions and each element's atoms, are 1.94 for In, 4.26 for Si and −1.44 for F. A line's dipole needn't follow from the mean Born charges, since their principal values run from 1.59 to 2.36 for In and from −2.99 to −0.46 for F.", "An imaginary frequency means that in r²SCAN+rVV10 the crystal would distort along that vibration. Moving the atoms along the vibration at 56i cm⁻¹ would lower the space group to P1."]}, "run_times": {"this_property": ["r²SCAN+rVV10 finite-difference Γ-point phonons with their ground state (11 atoms, 100 k-points): 99 s on 16 vCPUs (AMD EPYC).", "r²SCAN DFPT permittivity and Born charges with their ground state (11 atoms, 100 k-points, further k-points of its own for the field's response): 39 s on 16 vCPUs (AMD EPYC).", "Together these used 37 vCPU-minutes."]}}